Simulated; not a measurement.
{"formula": "Eu3Rh2H12", "space_group": "P-3m1", "property": "refractive index and optical absorption", "method": {"name": "r²SCAN by independent particles, moved to HSE06's gap, without excitons, local fields, phonons or spin–orbit coupling", "program": "dft", "known_error": "Our tests don't cover a spectrum that fails its checks."}, "notes": ["The remaining notes are on the crystal's structure and ground state.", "r²SCAN can make the volume of a compound of divalent Eu 5% too small.", "r²SCAN puts europium's filled 4f states too high, so the real gap may be much wider than r²SCAN's.", "r²SCAN can choose the wrong magnetic order, or give one to a crystal that really has none."], "caution": "Some of these results are doubtful; see the notes after them.", "structure": {"cell": {"a": 5.063, "c": 8.431}, "sites": [["Eu", "1a", 0, 0, 0], ["Eu", "2d", "1/3", "2/3", 0.3628], ["Rh", "2d", "1/3", "2/3", 0.7517], ["H", "6i", 0.1775, 0.8225, 0.6377], ["H", "6i", 0.4852, 0.5148, 0.868]], "relaxed_in": "r²SCAN", "starting_structure": "a guess, made by putting other elements into another crystal's structure, and relaxing or resizing it with learned potentials"}, "values": {"refractive_index_at_589_nm": null, "onset_of_direct_absorption_at_1_per_μm_eV": null}, "ground_state": {"method": "r²SCAN", "program": "dft", "energy_above_hull_meV_per_atom": 0, "magnetic_order": "ferromagnetic"}, "notes_on_the_results": {"notes": ["The unshifted direct gap is under 0.15 eV. The dipoles grow as one over that gap, and a shift doesn't shrink them, so the absorption near the edge can be far too high. So none of the figures in these notes is given as a value.", "Optical spectrum by independent particles, in the DFT code with r²SCAN, without excitons, local fields, phonons or spin–orbit coupling. Every transition is moved up by 1.41 eV, which makes the least direct gap 1.49 eV, as in HSE06. That is also its band gap, to within 0.02 eV.", "The transition across r²SCAN's least direct gap, at M, is weak: its Kane energy 2|p|²/m is 0.01 eV, as a mean over polarisations (0.02 across c and 0.00 along c). That is summed over the 3 transitions within about 0.03 eV of the lowest. No transition at that point up to 3.0 eV higher has a mean Kane energy of 1 eV. But absorption is strong just above that gap, from transitions at other k-points, so this one doesn't describe the edge, which is given no Kane energy.", "Averaged over polarisations, absorption reaches 1 per μm (10⁴ cm⁻¹) at 1.49 eV, which is 0.02 eV above the band gap of 1.47 eV, and 10 per μm at 1.49 eV. At 589 nm (2.10 eV) it is 29 per μm.", "Up to 8 eV, the mean ε₂, smoothed by 0.1 eV, has peaks of 13 at 1.7 eV and 6.6 at 6.0 eV.", "With the ions held, the mean permittivity is 7.62 in the static limit, for a long-wave index of 2.76 and a birefringence of 0.093. At 589 nm the mean refractive index is 1.79 (1.68 across c and 1.99 along c), with a birefringence of 0.311. That photon's energy lies above the direct gap, so the index there is the real part of a complex one, and can change fast with the wavelength. The mean index doesn't rise from 656 nm to 486, where it is 2.44 and 1.66, so it has no Abbe number.", "Sunlight (AM1.5G) offers 30.0 mA/cm² above the band gap of 1.47 eV, of which a film 500 nm thick on a mirror, with no reflection at its front, absorbs 29.4. With only the radiative loss of a perfect absorber with that gap, the film's efficiency would be 31.7%.", "The shift exceeds the gap that it corrects, so the strength of the absorption near the edge is uncertain. In a magnet one shift for all transitions is crude, and those within an ion's own shell, which colour many such crystals, are missing. r²SCAN misplaces the f levels of Eu, so the transitions from or to them are unreliable."]}, "run_times": {"this_property": ["HSE06 single point with band energies (17 atoms, 48 k-points, bands at 5 k-points, spin-polarised): 44 s on 16 vCPUs (Intel Xeon).", "r²SCAN single point with independent-particle optics (17 atoms, 576 k-points, 150 bands, k·p interpolation between the k-points, spin-polarised): 66 s on 16 vCPUs (Intel Xeon).", "r²SCAN single point with independent-particle optics (17 atoms, 576 k-points, 1 k-point for the optics, 66 empty bands, spin-polarised): 49 s on 16 vCPUs (Intel Xeon).", "Together these used 42 vCPU-minutes."]}}